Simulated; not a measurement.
{"material": "Nb₃Rh on β-Ga₂O₃(001)", "family": "contacts to zinc oxide and gallium oxide", "design": {"semiconductor": "beta-Ga2O3", "face": "(001)", "contact": "Nb3Rh"}, "name": "Nb₃Rh on β-Ga₂O₃(001)", "semiconductor": "beta-Ga2O3", "semiconductor_face": "(001)", "contact": "Nb3Rh", "contact_structure": "relaxed from COD 1538197", "contact_space_group": "Pm-3n", "spin": "none, so any magnetic order is left out", "terminating_element": null, "segregated_element": null, "method": "Periodic cells of alternating semiconductor and contact, each with two interfaces and its own orientation of the contact, which takes the strain. The learned potential PET-MAD chose each cell's endings and arrangement. The DFT code then relaxed all but the semiconductor's middle in r²SCAN (PAW, 480 eV). A barrier joins r²SCAN's Fermi level to the bulk's HSE06 band edges through the electrostatic potential in that middle. It and the interface energy are means of the cell's two interfaces. The interface energy is against the bulk semiconductor and the strained contact, whose strain energy is the learned potential's, at the chemical potentials given, which are in the middle of any range that is left free, and against the pure element for any added atoms. That with no reservoir has each cell at the potentials that favour it least, of those that the two crystals allow. A relaxation has settled once its forces are under 0.12 eV/Å and the next step promises under 0.03 eV, or once they are under 0.35 eV/Å and two steps have gained under 0.03 eV.", "check_against_measurements": {"summary": "This method failed its comparison with measurements on such contacts. Against published electron barriers of 28 contacts on ZnO and β-Ga₂O₃, it was 0.57 eV off (root mean square), and 0.28 eV too low on average. The difference between two contacts was 0.75 eV off, which is worse than the 0.25 eV of predicting none, as it makes barriers vary with the metal far more than measured ones do. Compounds and interface energies are unchecked. That comparison came before the search was made to favour stoichiometric faces, and a rerun of most of its cases was still worse than predicting none. The calculated gaps of ZnO and β-Ga₂O₃ are only 2.50 and 4.19 eV, against a measured 3.35 (as quoted in Allen's thesis, University of Canterbury, 2008) and 4.88 (as quoted by Mock et al., Physical Review B 96, 245205, 2017), so hole barriers are probably too low. So these values are this method's, and aren't known to be a real contact's.", "properties": {}}, "notes": ["every interface is clean and at 0 K; the search lets the outer 3 to 4 Å of each crystal mix, which for a reactive metal can take up most or all of the contact, as that may be only 11 Å thick", "the search is short and can miss the lowest arrangement, and the barriers have no image lowering or band bending", "the k-mesh is shifted to leave out the zone's centre, so states at a band's very edge aren't sampled; a negative barrier means that the Fermi level lies in the band, and its size is rough", "in choosing the cells, any more or less O than a stoichiometric face has was priced at whichever end of the semiconductor's range of chemical potentials favours it least"], "caution": "Some of these results are doubtful; see the notes after them.", "electron_barrier_eV": 0.03, "hole_barrier_eV": 4.16, "hse06_band_gap_eV": 4.19, "interface_energy_J_per_m2": -0.35, "interface_energy_with_no_reservoir_J_per_m2": 1.3, "values_are": "means over the cells", "cells_without_a_result": 0, "barrier_standard_error_eV": 0.27, "barrier_standard_error_is": "from the 0.27 eV by which such a contact's cells usually scatter", "chemical_potentials_against_the_elements_eV": {"Ga": -2.61, "O": -1.74, "Nb": -0.21, "Rh": -0.63}, "cells": [{"contact_face": "(110)", "contact_strains_percent": [5.2, -5.6], "area_angstrom2": 74.5, "formula": "Ga64Nb43O104Rh12", "electron_barrier_eV": 0.03, "hole_barrier_eV": 4.16, "interface_energy_J_per_m2": -0.35, "rough_electron_barriers_at_the_semiconductors_upper_and_lower_faces_from_the_field_in_its_middle_eV": [0.21, -0.16], "k_mesh": [4, 4, 1], "largest_force_eV_per_angstrom": 0.249, "relaxation_settled": true, "thickest_mixed_layer_angstrom": 0.6, "contact_atoms": 55, "contact_atoms_over_3.6_angstrom_from_the_semiconductors": 28, "structure_from_the_learned_potential": {"lattice_angstrom": [[4.557, 6.128, 0.0], [-7.596, 6.128, 0.0], [2.964, -0.326, 36.371]], "species": ["Rh", "Rh", "Rh", "Rh", "Nb", "Nb", "Nb", "Nb", "Nb", "Nb", "Nb", "O", "O", "Nb", "Nb", "Nb", "Nb", "O", "Nb", "O", "O", "O", "O", "O", "O", "O", "Ga", "Ga", "Ga", "O", "O", "O", "Ga", "O", "Ga", "Ga", "Ga", "Ga", "O", "O", "O", "O", "O", "O", "O", "O", "Ga", "Ga", "Ga", "Ga", "O", "O", "O", "O", "Ga", "Ga", "Ga", "Ga", "O", "O", "O", "O", "O", "O", "O", "O", "Ga", "Ga", "Ga", "Ga", "O", "O", "O", "O", "Ga", "Ga", "Ga", "Ga", "O", "O", "O", "O", "O", "O", "O", "O", "Ga", "Ga", "Ga", "Ga", "O", "O", "O", "O", "Ga", "Ga", "Ga", "Ga", "O", "O", "O", "O", "O", "O", "O", "O", "Ga", "Ga", "Ga", "Ga", "O", "O", "O", "O", "Ga", "Ga", "Ga", "Ga", "O", "O", "O", "O", "O", "O", "O", "O", "Ga", "Ga", "Ga", "Ga", "O", "O", "O", "O", "Ga", "Ga", "Ga", "Ga", "O", "O", "O", "O", "O", "O", "O", "O", "Ga", "Ga", "Ga", "Ga", "O", "O", "O", "O", "Ga", "Ga", "Ga", "Ga", "O", "O", "O", "O", "O", "O", "O", "O", "Ga", "Ga", "Ga", "Ga", "O", "O", "Ga", "Ga", "O", "O", "Ga", "Ga", "O", "O", "O", "O", "O", "O", "Nb", "Nb", "Nb", "Nb", "Nb", "Nb", "Nb", "Rh", "Rh", "Rh", "Rh", "Nb", "Nb", "Nb", "Nb", "Nb", "Nb", "Nb", "Nb", "Nb", "Nb", "Nb", "Nb", "Rh", "Rh", "Rh", "Rh", "Nb", "Nb", "Nb", "Nb", "Nb", "Nb", "Nb", "Nb", "Nb", "Nb", "Nb", "Nb"], "cartesian_positions_angstrom": [[1.553, 7.473, -15.516], [-2.255, 10.707, -15.362], [-2.603, 6.002, -15.375], [1.199, 3.127, -15.264], [-1.524, 3.611, -14.589], [-0.319, 0.77, -14.549], [-4.977, 6.798, -14.463], [-4.287, 3.715, -14.186], [-2.629, 8.446, -13.751], [-0.359, 6.642, -13.694], [2.957, 4.227, -13.518], [1.133, 8.129, -13.402], [-0.812, 2.195, -12.933], [-6.204, 5.083, -12.715], [0.031, 4.296, -12.547], [-2.912, 5.578, -12.53], [2.324, 6.764, -12.462], [-1.768, 7.267, -12.445], [1.089, 1.714, -12.336], [-3.053, 9.805, -12.057], [-4.452, 4.175, -11.922], [1.9, 3.617, -11.763], [0.567, 6.122, -11.668], [-6.116, 6.326, -10.864], [3.056, 6.264, -10.67], [-3.067, 6.163, -10.564], [-1.465, 3.619, -10.421], [0.072, 9.473, -10.24], [-3.015, 9.405, -10.223], [-2.934, 2.383, -10.092], [0.069, 2.332, -10.044], [-1.446, 8.438, -9.998], [1.614, 3.341, -9.921], [-4.491, 8.411, -9.789], [-4.604, 6.51, -9.522], [0.015, 0.433, -9.516], [1.653, 6.703, -9.418], [-1.666, 6.639, -9.355], [-3.023, 10.785, -8.944], [-4.598, 4.64, -8.881], [-1.473, 4.738, -8.828], [1.518, 4.782, -8.827], [0.025, 6.818, -8.288], [-6.082, 6.721, -8.163], [3.096, 6.763, -8.094], [-3.082, 6.737, -8.041], [-1.518, 10.924, -7.459], [-0.005, 4.847, -7.434], [-3.036, 4.832, -7.41], [3.037, 4.87, -7.373], [-3.027, 2.914, -7.229], [0.039, 2.93, -7.216], [-1.537, 9.017, -7.208], [-4.59, 9.084, -7.144], [0.004, 8.091, -6.822], [-6.075, 8.041, -6.8], [-1.491, 2.001, -6.791], [-3.071, 8.11, -6.764], [-3.02, 11.298, -6.3], [-4.569, 5.149, -6.297], [1.498, 5.246, -6.281], [-1.505, 5.194, -6.283], [-0.0, 7.616, -5.074], [-1.513, 1.493, -5.057], [-3.045, 7.604, -5.036], [-6.078, 7.587, -5.052], [-3.038, 10.878, -4.484], [-4.557, 4.751, -4.484], [1.519, 4.751, -4.484], [-1.519, 4.751, -4.484], [0.0, 3.757, -4.196], [-4.557, 9.885, -4.196], [-3.038, 3.757, -4.196], [-1.519, 9.885, -4.196], [0.0, 1.848, -3.866], [-4.557, 7.976, -3.866], [1.519, 7.976, -3.866], [-1.519, 7.976, -3.866], [-3.038, 12.213, -3.178], [-4.557, 6.085, -3.178], [1.519, 6.085, -3.178], [-1.519, 6.085, -3.178], [0.0, 8.141, -2.462], [-1.519, 2.013, -2.462], [-3.038, 8.141, -2.462], [-6.076, 8.141, -2.462], [0.0, 6.251, -1.775], [3.038, 6.251, -1.775], [-3.038, 6.251, -1.775], [-6.076, 6.251, -1.775], [0.0, 4.341, -1.445], [3.038, 4.341, -1.445], [-3.038, 4.341, -1.445], [-1.519, 10.469, -1.445], [0.0, 9.476, -1.156], [-1.519, 3.348, -1.156], [-3.038, 9.476, -1.156], [1.519, 3.348, -1.156], [0.0, 0.476, -0.616], [-4.557, 6.604, -0.616], [1.519, 6.604, -0.616], [-1.519, 6.604, -0.616], [0.0, 9.008, 0.616], [-1.519, 2.88, 0.616], [-3.038, 9.008, 0.616], [1.519, 2.88, 0.616], [0.0, 0.008, 1.156], [-4.557, 6.136, 1.156], [1.519, 6.136, 1.156], [-1.519, 6.136, 1.156], [0.0, 5.143, 1.445], [3.038, 5.143, 1.445], [-3.038, 5.143, 1.445], [-6.076, 5.143, 1.445], [0.0, 3.233, 1.775], [-4.557, 9.361, 1.775], [-3.038, 3.233, 1.775], [-1.519, 9.361, 1.775], [0.0, 1.343, 2.462], [-4.557, 7.471, 2.462], [1.519, 7.471, 2.462], [-1.519, 7.471, 2.462], [0.0, 9.527, 3.178], [-1.519, 3.399, 3.178], [-3.038, 9.527, 3.178], [1.519, 3.399, 3.178], [0.0, 7.636, 3.866], [-1.519, 1.509, 3.866], [-3.038, 7.636, 3.866], [-6.076, 7.636, 3.866], [0.0, 5.727, 4.196], [3.038, 5.727, 4.196], [-3.038, 5.727, 4.196], [-6.076, 5.727, 4.196], [-4.557, 4.734, 4.484], [-1.519, 4.734, 4.484], [-3.038, 10.861, 4.484], [1.519, 4.734, 4.484], [0.007, 1.863, 5.05], [-4.55, 7.975, 5.078], [1.512, 8.018, 5.035], [-1.524, 8.012, 5.058], [-4.582, 4.296, 6.302], [-1.543, 4.242, 6.242], [-3.014, 10.414, 6.294], [1.536, 4.266, 6.263], [1.51, 7.527, 6.775], [0.014, 1.371, 6.799], [-1.525, 7.596, 6.822], [-4.544, 7.526, 6.845], [3.03, 6.54, 7.099], [-0.022, 6.555, 7.139], [-3.011, 6.565, 7.255], [-6.063, 6.555, 7.246], [-0.015, 4.632, 7.322], [-3.049, 4.61, 7.388], [3.067, 4.649, 7.407], [-1.534, 10.758, 7.496], [-0.002, 2.761, 8.074], [-3.051, 2.706, 8.133], [-4.543, 8.901, 8.163], [-1.528, 8.857, 8.242], [1.49, 4.85, 8.769], [-1.548, 4.734, 8.742], [-4.527, 4.776, 8.912], [-3.012, 10.912, 8.931], [1.501, 2.994, 9.362], [-1.498, 2.839, 9.464], [0.046, 9.051, 9.584], [-3.077, 9.119, 9.68], [3.167, 7.079, 9.755], [-0.085, 7.151, 9.873], [-1.638, 6.202, 9.809], [1.532, 6.266, 9.938], [-6.086, 7.314, 10.01], [-3.162, 7.212, 10.114], [-4.763, 5.978, 10.325], [-3.018, 12.192, 10.454], [0.052, 3.279, 10.679], [-2.936, 2.838, 10.801], [-4.72, 9.52, 10.848], [-1.428, 9.359, 10.967], [-1.707, 5.382, 11.467], [1.609, 6.022, 11.778], [-5.694, 8.064, 12.144], [-0.634, 3.945, 12.412], [-3.265, 6.217, 12.465], [-1.668, 11.078, 12.588], [2.998, 4.752, 12.587], [1.919, 7.951, 12.667], [-0.983, 8.433, 12.76], [-0.167, 1.154, 13.66], [-3.388, 8.718, 13.787], [-3.763, 4.186, 13.881], [0.36, 5.945, 13.816], [1.563, 3.461, 14.549], [-5.184, 6.545, 14.658], [-1.969, 6.533, 14.823], [-1.495, 3.266, 14.897], [-1.35, 9.611, 15.539], [2.379, 6.446, 15.539], [-3.276, 11.112, 15.434], [0.529, 8.05, 15.662], [0.519, 1.851, 16.399], [-3.292, 5.025, 16.541], [-4.041, 8.101, 16.406], [-0.213, 4.937, 16.538], [2.221, 4.191, 17.351], [-1.565, 7.301, 17.43], [-5.747, 5.76, 17.376], [-1.958, 2.652, 17.463], [3.876, 6.464, 18.25], [0.167, 9.602, 18.312], [-2.882, 9.616, 18.249], [0.854, 6.488, 18.328], [-3.619, 6.557, 19.18], [0.107, 3.38, 19.185], [-5.546, 8.033, 19.118], [-1.765, 4.947, 19.313], [2.777, 4.866, 20.056], [-1.04, 8.141, 20.115], [-1.733, 11.189, 20.038], [1.97, 8.005, 20.172]]}, "structure_relaxed_in_r2scan": {"lattice_angstrom": [[4.557, 6.128, 0.0], [-7.596, 6.128, 0.0], [2.99, -0.355, 36.423]], "species": ["Rh", "Rh", "Rh", "Rh", "Nb", "Nb", "Nb", "Nb", "Nb", "Nb", "Nb", "O", "O", "Nb", "Nb", "Nb", "Nb", "O", "Nb", "O", "O", "O", "O", "O", "O", "O", "Ga", "Ga", "Ga", "O", "O", "O", "Ga", "O", "Ga", "Ga", "Ga", "Ga", "O", "O", "O", "O", "O", "O", "O", "O", "Ga", "Ga", "Ga", "Ga", "O", "O", "O", "O", "Ga", "Ga", "Ga", "Ga", "O", "O", "O", "O", "O", "O", "O", "O", "Ga", "Ga", "Ga", "Ga", "O", "O", "O", "O", "Ga", "Ga", "Ga", "Ga", "O", "O", "O", "O", "O", "O", "O", "O", "Ga", "Ga", "Ga", "Ga", "O", "O", "O", "O", "Ga", "Ga", "Ga", "Ga", "O", "O", "O", "O", "O", "O", "O", "O", "Ga", "Ga", "Ga", "Ga", "O", "O", "O", "O", "Ga", "Ga", "Ga", "Ga", "O", "O", "O", "O", "O", "O", "O", "O", "Ga", "Ga", "Ga", "Ga", "O", "O", "O", "O", "Ga", "Ga", "Ga", "Ga", "O", "O", "O", "O", "O", "O", "O", "O", "Ga", "Ga", "Ga", "Ga", "O", "O", "O", "O", "Ga", "Ga", "Ga", "Ga", "O", "O", "O", "O", "O", "O", "O", "O", "Ga", "Ga", "Ga", "Ga", "O", "O", "Ga", "Ga", "O", "O", "Ga", "Ga", "O", "O", "O", "O", "O", "O", "Nb", "Nb", "Nb", "Nb", "Nb", "Nb", "Nb", "Rh", "Rh", "Rh", "Rh", "Nb", "Nb", "Nb", "Nb", "Nb", "Nb", "Nb", "Nb", "Nb", "Nb", "Nb", "Nb", "Rh", "Rh", "Rh", "Rh", "Nb", "Nb", "Nb", "Nb", "Nb", "Nb", "Nb", "Nb", "Nb", "Nb", "Nb", "Nb"], "cartesian_positions_angstrom": [[1.488, 7.546, -15.702], [-2.3, 10.743, -15.348], [-2.678, 6.1, -15.502], [1.114, 3.079, -15.332], [-1.529, 3.754, -14.613], [-0.505, 0.762, -14.525], [-4.998, 6.874, -14.39], [-4.247, 3.723, -14.059], [-2.651, 8.574, -13.761], [-0.41, 6.71, -13.946], [2.774, 4.027, -13.497], [0.807, 8.155, -12.999], [-1.006, 2.292, -13.003], [-6.263, 5.18, -12.692], [0.075, 4.552, -12.468], [-2.977, 5.714, -12.589], [2.141, 6.869, -12.381], [-1.742, 7.295, -12.543], [0.891, 1.759, -12.38], [-3.034, 9.865, -11.993], [-4.492, 4.326, -11.866], [1.845, 3.576, -11.684], [0.566, 6.069, -11.068], [-6.117, 6.38, -10.817], [3.096, 6.291, -10.677], [-3.018, 6.197, -10.576], [-1.384, 3.581, -10.402], [0.122, 9.483, -10.266], [-2.977, 9.4, -10.19], [-2.892, 2.387, -10.088], [0.076, 2.317, -9.927], [-1.396, 8.457, -9.968], [1.628, 3.297, -9.872], [-4.448, 8.414, -9.721], [-4.581, 6.512, -9.565], [0.007, 0.43, -9.509], [1.589, 6.596, -9.509], [-1.591, 6.62, -9.408], [-2.994, 10.78, -8.891], [-4.559, 4.65, -8.869], [-1.459, 4.725, -8.79], [1.568, 4.703, -8.727], [0.041, 6.792, -8.22], [-6.06, 6.714, -8.123], [3.073, 6.738, -8.087], [-3.018, 6.737, -8.043], [-1.498, 10.939, -7.464], [0.004, 4.849, -7.419], [-3.015, 4.845, -7.433], [3.046, 4.867, -7.372], [-3.018, 2.93, -7.16], [0.037, 2.929, -7.116], [-1.518, 9.04, -7.135], [-4.569, 9.079, -7.052], [0.018, 8.084, -6.828], [-6.063, 8.035, -6.794], [-1.495, 1.968, -6.811], [-3.047, 8.088, -6.778], [-3.011, 11.311, -6.274], [-4.549, 5.164, -6.276], [1.506, 5.254, -6.242], [-1.498, 5.208, -6.252], [0.002, 7.636, -5.046], [-1.514, 1.506, -5.034], [-3.039, 7.617, -5.013], [-6.075, 7.597, -5.02], [-3.038, 10.878, -4.484], [-4.557, 4.751, -4.484], [1.519, 4.751, -4.484], [-1.519, 4.751, -4.484], [0.0, 3.757, -4.196], [-4.557, 9.885, -4.196], [-3.038, 3.757, -4.196], [-1.519, 9.885, -4.196], [0.0, 1.848, -3.866], [-4.557, 7.976, -3.866], [1.519, 7.976, -3.866], [-1.519, 7.976, -3.866], [-3.038, 12.213, -3.178], [-4.557, 6.085, -3.178], [1.519, 6.085, -3.178], [-1.519, 6.085, -3.178], [0.0, 8.141, -2.462], [-1.519, 2.013, -2.462], [-3.038, 8.141, -2.462], [-6.076, 8.141, -2.462], [0.0, 6.251, -1.775], [3.038, 6.251, -1.775], [-3.038, 6.251, -1.775], [-6.076, 6.251, -1.775], [0.0, 4.341, -1.445], [3.038, 4.341, -1.445], [-3.038, 4.341, -1.445], [-1.519, 10.469, -1.445], [0.0, 9.476, -1.156], [-1.519, 3.348, -1.156], [-3.038, 9.476, -1.156], [1.519, 3.348, -1.156], [0.0, 0.476, -0.616], [-4.557, 6.604, -0.616], [1.519, 6.604, -0.616], [-1.519, 6.604, -0.616], [0.0, 9.008, 0.616], [-1.519, 2.88, 0.616], [-3.038, 9.008, 0.616], [1.519, 2.88, 0.616], [0.0, 0.008, 1.156], [-4.557, 6.136, 1.156], [1.519, 6.136, 1.156], [-1.519, 6.136, 1.156], [0.0, 5.143, 1.445], [3.038, 5.143, 1.445], [-3.038, 5.143, 1.445], [-6.076, 5.143, 1.445], [0.0, 3.233, 1.775], [-4.557, 9.361, 1.775], [-3.038, 3.233, 1.775], [-1.519, 9.361, 1.775], [0.0, 1.343, 2.462], [-4.557, 7.471, 2.462], [1.519, 7.471, 2.462], [-1.519, 7.471, 2.462], [0.0, 9.527, 3.178], [-1.519, 3.399, 3.178], [-3.038, 9.527, 3.178], [1.519, 3.399, 3.178], [0.0, 7.636, 3.866], [-1.519, 1.509, 3.866], [-3.038, 7.636, 3.866], [-6.076, 7.636, 3.866], [0.0, 5.727, 4.196], [3.038, 5.727, 4.196], [-3.038, 5.727, 4.196], [-6.076, 5.727, 4.196], [-4.557, 4.734, 4.484], [-1.519, 4.734, 4.484], [-3.038, 10.861, 4.484], [1.519, 4.734, 4.484], [0.008, 1.847, 5.029], [-4.555, 7.963, 5.048], [1.514, 8.006, 5.009], [-1.522, 7.996, 5.029], [-4.576, 4.28, 6.274], [-1.54, 4.241, 6.225], [-3.011, 10.393, 6.262], [1.539, 4.258, 6.237], [1.516, 7.525, 6.77], [0.012, 1.37, 6.808], [-1.524, 7.581, 6.818], [-4.551, 7.526, 6.843], [3.034, 6.52, 7.019], [-0.015, 6.54, 7.058], [-3.02, 6.547, 7.156], [-6.065, 6.531, 7.181], [-0.009, 4.624, 7.327], [-3.053, 4.599, 7.399], [3.082, 4.63, 7.415], [-1.533, 10.73, 7.497], [0.013, 2.77, 8.045], [-3.034, 2.703, 8.104], [-4.565, 8.893, 8.127], [-1.511, 8.85, 8.191], [1.504, 4.858, 8.733], [-1.55, 4.751, 8.725], [-4.527, 4.757, 8.879], [-3.016, 10.893, 8.877], [1.5, 3.012, 9.382], [-1.487, 2.844, 9.466], [0.046, 9.044, 9.61], [-3.068, 9.106, 9.688], [3.218, 7.084, 9.654], [-0.058, 7.133, 9.798], [-1.614, 6.195, 9.844], [1.578, 6.298, 9.885], [-6.082, 7.337, 9.995], [-3.151, 7.196, 9.999], [-4.742, 5.997, 10.311], [-3.0, 12.212, 10.462], [0.017, 3.33, 10.641], [-2.924, 2.804, 10.788], [-4.711, 9.497, 10.81], [-1.448, 9.301, 10.924], [-1.694, 5.437, 11.511], [1.732, 6.034, 11.694], [-5.659, 8.054, 12.161], [-0.646, 3.949, 12.425], [-3.31, 6.157, 12.548], [-1.706, 11.095, 12.571], [2.995, 4.716, 12.593], [1.881, 7.903, 12.711], [-1.019, 8.444, 12.813], [-0.201, 1.108, 13.689], [-3.378, 8.761, 13.786], [-3.839, 4.128, 13.957], [0.343, 5.884, 13.93], [1.528, 3.414, 14.529], [-5.193, 6.56, 14.645], [-2.006, 6.544, 14.826], [-1.534, 3.3, 14.871], [-1.358, 9.636, 15.611], [2.378, 6.462, 15.569], [-3.298, 11.12, 15.403], [0.502, 8.064, 15.739], [0.477, 1.863, 16.4], [-3.296, 5.026, 16.589], [-4.045, 8.073, 16.434], [-0.244, 4.939, 16.578], [2.194, 4.169, 17.297], [-1.597, 7.279, 17.473], [-5.746, 5.754, 17.408], [-1.958, 2.666, 17.483], [3.882, 6.461, 18.231], [0.131, 9.58, 18.353], [-2.896, 9.612, 18.288], [0.878, 6.493, 18.335], [-3.636, 6.566, 19.305], [0.089, 3.409, 19.238], [-5.56, 8.032, 19.099], [-1.801, 4.93, 19.349], [2.784, 4.848, 20.008], [-1.031, 8.114, 20.174], [-1.771, 11.129, 20.114], [1.996, 8.014, 20.183]]}}], "notes_on_the_results": {"notes": ["in cell 1 one or more of the contact's atoms have at least four O neighbours, as in their oxide, which the mixed layer's thickness can miss; the barrier is that of this reacted interface", "in cell 1 the two interfaces together hold much more O than the semiconductor's formula gives, as the search could add and remove atoms; a real contact with less O to draw on could have another barrier", "at electron barriers under 0.31 eV the Fermi level is inside r²SCAN's own conduction band, whose electrons may hold the barrier up", "a negative interface energy may mean that the two crystals gain by reacting, or may come from where a free chemical potential was put in its range. The barrier is that of the arrangements found, and another search could give a different one", "the search could add or remove atoms at the chemical potentials given, as if from a reservoir, and the interface energy includes what that gained; had the two crystals been their only source, with pure elements left over, the same cells would give 1.30 J/m², or less if those elements reacted in turn", "the valence edge is the highest level on the k-mesh, without spin–orbit coupling, so the gap and the hole barrier may be a little over this method's converged values"]}, "run_times": ["structure search with the learned potential PET-MAD (223 atoms): 881 s on 16 vCPUs (Intel Xeon).", "r²SCAN relaxation (223 atoms): 570 s on 16 vCPUs (AMD EPYC).", "r²SCAN single point (223 atoms): 1,904 s on 60 vCPUs (Intel Xeon)."]}